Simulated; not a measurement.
{"about": "The threshold displacement energy is the least kinetic energy that one atom of a crystal has to be given for a defect to be left behind. It decides which ions and electrons damage the crystal in plasma etching, ion implantation and electron microscopy, and it depends strongly on the direction of the kick.", "case": "C, bonded to 4 Si, in SiC (zinc blende structure), kicked in one direction (random direction 5, along [0.75 0.4 1], 54° from pointing at a bonded neighbour)", "series": ["Displacing C, bonded to 4 Si, in SiC (zinc blende structure), as the kick's direction (indexed in cubic axes) changes", "Displacing an atom X, bonded to 4 A, in crystals AX of the zinc blende structure, with the kick's direction fixed (random direction 5, along [0.75 0.4 1], 54° from pointing at a bonded neighbour), as the crystal changes"], "method": "Born–Oppenheimer molecular dynamics in r²SCAN, in VASP (plane waves to 400 eV, the PAW files Si_GW, C_GW_new, the Γ point alone, no spin, and Gaussian smearing of 0.1 eV), in a cell of 184 atoms at the lattice constants of r²SCAN. One atom of the relaxed crystal is given the kick, and our own velocity Verlet integrator moves the atoms on VASP's forces. Friction on the half of the atoms that lie farthest from the kick stands in for the rest of the crystal. A trajectory ends once every atom is back on a site of its own element, though not necessarily its first one, or once the damage has stopped changing. What is left is then relaxed, and counts as damage if an atom is still out of place and the cell lies over 0.5 eV above the perfect one. The kick is raised in strides of 20%, or more while no atom gets far, and the first stride that leaves damage is halved. Where an atom first went over 1.8 bonds and came back, at under two thirds of the threshold, the kicks 9.5% on either side are tried too.", "limits": "The nuclei are classical and start at rest, with no thermal or zero-point motion, which would blur the threshold. The electrons stay in their lowest state without spin, so excited states and doping play no part. The cell as a whole is neutral, though a vacancy and an interstitial in it can take opposite charges. Damage counts as lasting if it's still there at the end, however small the barrier to its healing, so much of it may not survive at room temperature. A stronger kick doesn't always leave more damage, and a narrow window of damage can be missed between the kicks that were tried, or below them.", "tests_of_the_method": "The cell's size, the friction and the rules for ending a trajectory were tested without DFT, on 180 thresholds in eight classical models of Si, diamond, SiC, GaN, CdTe, quartz and MgO, against longer runs in cells of about 4,000 atoms with no friction, and with the damage relaxed in both. Of the thresholds for any damage, 60% were the same and 86% within 20%, but 8% differed by over a factor of 1.5, and those for a vacancy and an interstitial did about as well. In the same models a search in steps of 9.5% found a lower window of damage in a tenth of the cases, a median 30% lower. The PAW files' errors at short range are from two free atoms' energy in r²SCAN, in VASP at 400 eV, less that with all electrons, in PySCF. Of 24 relaxed vacancy–interstitial pairs that were drawn at random (in Al2O3, AlN, GaAs, Ge, MgO, Si3N4, SiC, SiGe, SiO2), and run for 0.5 ps at about 250 K, 24 lasted. ", "lab_check": "In tetrahedral semiconductors this method passed its check against measurements. It sets r²SCAN's least threshold for a vacancy and an interstitial, over 10 to 16 directions, against one study's least threshold for each atom, as measured by irradiation with electrons: Si in Si, 10.4 against 12.9 eV (−19%, Loferski and Rappaport, Phys. Rev. 111, 432 (1958)); Ge in Ge, 9.52 against 14.5 eV (−34%, Loferski and Rappaport, Phys. Rev. 111, 432 (1958)); C in diamond, 31.1 against 35 eV (−11%, Phys. Rev. B 14, 3690 (1976)); C in SiC (3C), 18 against 21 eV (−14%, Limoge, C. R. Physique 9, 370 (2008)); As in GaAs, 10.4 against 10 eV (+4%, Barry et al., IEEE Trans. Nucl. Sci. 37, 1726 (1990)); P in InP, 10.4 against 8 eV (+30%, Massarani and Bourgoin, Phys. Rev. B 34, 2470 (1986)); Ga in GaN, 23.7 against 19 eV (+25%, IEEE Trans. Nucl. Sci. (2002)). The median error is 19%, against a pass mark of 25%. Of the 13 pairs whose measured values differ by a factor of 1.5 or more, 11 are in the right order, against a mark of 80%, and the error in their log ratios is 32% of those ratios' size, against a mark of 50%. Our rule for an empty site was changed after InP's first results had been seen. That is 7 of the 14 atoms that were planned, and the rest were left out for their cost and their little use in chips. Indium in InP wasn't among them, as its two measurements disagree (3 to 4 eV, and 6.7), but our 10.4 eV is at least 55% over both, and with 6.7 the pairs' order would just miss its mark. Our damage may be among any element and has to last only a picosecond or less, whereas a measurement is put down to one element, and sees only defects that last far longer.", "crystal_in_r²SCAN": {"name": "SiC (zinc blende structure)", "axes_in_which_directions_are_indexed_Å": {"a": [4.356, 0.0, 0.0], "b": [0.0, 4.356, 0.0], "c": [0.0, 0.0, 4.356]}, "volume_per_atom_Å³": 10.33, "masses_Da": {"Si": 28.08, "C": 12.01}, "shortest_distance_between_the_supercell's_images_Å": 13.4, "the_struck_atom's_bonds_Å": {"Si": [1.89, 1.89, 1.89, 1.89]}, "the_struck_atom's_Bader_charge": -2.74, "mean_Bader_charges": {"Si": 2.74, "C": -2.74}}, "direction": {"name": "random direction 5, along [0.75 0.4 1], 54° from pointing at a bonded neighbour", "unit_vector": [0.57, 0.306, 0.762], "atoms_near_its_line": [{"element": "Si", "ahead_Å": 0.12, "aside_Å": 1.88}, {"element": "Si", "ahead_Å": 0.54, "aside_Å": 1.81}, {"element": "Si", "ahead_Å": 1.12, "aside_Å": 1.52}, {"element": "C", "ahead_Å": 2.9, "aside_Å": 1.03}, {"element": "Si", "ahead_Å": 3.44, "aside_Å": 1.09}]}, "threshold_displacement_energy_in_r²SCAN": {"for_any_lasting_damage": {"eV": 26.0, "between_eV": [24.8, 27.1]}, "for_a_vacancy_and_an_interstitial": {"eV": 26.0, "between_eV": [24.8, 27.1]}, "about": "Each is the middle of the two kicks that it lies between. The second needs an empty site: one that is left over when as many sites as possible are each given an atom of their own, within 0.8 of their shortest bond, or 0.65 for an atom of another element that has a nearer site. The second is usually sought up to three times the first, or 153 eV. The first also counts switched bonds and swapped atoms, if they cost over 0.5 eV. Either counts damage among any of the crystal's elements, and not only the struck one."}, "kicks_tried_in_r²SCAN": [{"kick_eV": 11.9, "outcome": "no damage: the crystal healed", "farthest_move_of_the_struck_atom_Å": 1.61, "most_kinetic_energy_of_another_atom_eV": 2.3, "fs": 196, "steps": 119, "drift_in_energy_as_percent_of_the_kick": 1.9}, {"kick_eV": 14.3, "outcome": "no damage: the crystal healed", "farthest_move_of_the_struck_atom_Å": 1.97, "most_kinetic_energy_of_another_atom_eV": 2.5, "fs": 96, "steps": 58, "drift_in_energy_as_percent_of_the_kick": 0.6}, {"kick_eV": 17.2, "outcome": "no damage: the crystal healed", "farthest_move_of_the_struck_atom_Å": 2.88, "most_kinetic_energy_of_another_atom_eV": 1.4, "fs": 243, "steps": 102, "drift_in_energy_as_percent_of_the_kick": 0.4}, {"kick_eV": 20.6, "outcome": "no damage: the crystal healed", "farthest_move_of_the_struck_atom_Å": 3.49, "most_kinetic_energy_of_another_atom_eV": 1.3, "fs": 389, "steps": 156, "drift_in_energy_as_percent_of_the_kick": 0.4}, {"kick_eV": 24.8, "outcome": "no damage: the crystal healed, after 2 C atoms had changed places", "farthest_move_of_the_struck_atom_Å": 4.49, "most_kinetic_energy_of_another_atom_eV": 2.0, "fs": 234, "steps": 124, "drift_in_energy_as_percent_of_the_kick": 0.2}, {"kick_eV": 27.1, "outcome": "damage (empty sites: 1 C; atoms between sites or sharing one: 2 C)", "farthest_move_of_the_struck_atom_Å": 5.86, "most_kinetic_energy_of_another_atom_eV": 2.8, "stored_energy_eV": 11.53, "fs": 323, "steps": 151, "drift_in_energy_as_percent_of_the_kick": -0.1}, {"kick_eV": 29.7, "outcome": "damage (empty sites: 1 C; atoms between sites or sharing one: 2 C)", "farthest_move_of_the_struck_atom_Å": 5.98, "most_kinetic_energy_of_another_atom_eV": 2.7, "stored_energy_eV": 11.64, "fs": 304, "steps": 150, "drift_in_energy_as_percent_of_the_kick": 0.1}], "course_of_the_weakest_damaging_kick_in_r²SCAN": {"kick_eV": 27.1, "columns": ["fs", "the struck atom's distance from its site, Å", "its kinetic energy, eV", "the cell's potential energy, eV"], "rows": [[2.16, 0.44, 25.21, 1.9], [3.24, 0.66, 23.42, 3.67], [4.92, 0.97, 20.66, 6.32], [7.31, 1.39, 17.65, 9.05], [10.59, 1.91, 14.01, 12.42], [15.87, 2.61, 8.16, 17.12], [23.74, 3.36, 5.94, 16.65], [36.39, 4.28, 1.89, 20.88], [55.94, 4.82, 0.3, 22.33], [82.42, 4.8, 0.5, 20.84], [121.81, 5.09, 0.82, 19.16], [181.83, 5.8, 0.57, 18.04], [270.61, 5.63, 0.51, 16.88]], "highest_potential_energy": {"eV": 23.04, "as_percent_of_the_kick": 85, "fs": 50.7, "the_struck_atom's_distance_from_its_site_Å": 4.77}, "most_kinetic_energy_of_another_atom": {"element": "Si", "eV": 2.81, "fs": 104.2}, "closest_approaches_Å": {"C–C": 1.22, "C–Si": 1.45, "Si–Si": 2.33}, "error_of_the_PAW_files_for_two_free_atoms_that_close_as_percent_of_the_kick": {"C–C": 0.1, "C–Si": 0.0}}, "what_it_leaves_in_r²SCAN": {"kick_eV": 27.1, "the_struck_atom_ends": "sharing a site of C with an atom of C, 5.6 Å from its start", "empty_sites": [{"element": "C", "from_the_struck_atom's_site_Å": 0.0}], "atoms_out_of_place": 2, "those_atoms": [{"atom": "the struck C (number 1)", "moved_Å": 5.62, "nearest_site": "C", "from_that_site_Å": 0.64, "from_the_nearest_empty_site_or_its_periodic_image_Å": 5.62, "shares_that_site_with_number": 55, "neighbours_Å": [["C", 1.35], ["Si", 1.78], ["Si", 1.79]]}, {"atom": "another C (number 55)", "moved_Å": 0.72, "nearest_site": "C", "from_that_site_Å": 0.72, "from_the_nearest_empty_site_or_its_periodic_image_Å": 5.05, "shares_that_site_with_number": 1, "neighbours_Å": [["C", 1.35], ["Si", 1.78], ["Si", 1.78]]}], "atoms_that_took_a_like_atom's_site": 0, "stored_energy_eV": 11.53, "stored_as_percent_of_the_kick": 43}, "energies_by_method": {"about": "Single points in VASP, without spin, on the r²SCAN structures from the kick of 27.1 eV, each less the perfect cell's energy in the same method. They show how far the methods agree on the energies behind the threshold, and aren't thresholds themselves.", "potential_energy_of_its_highest_frame": {"r²SCAN": {"eV": 23.04}, "PBEsol": {"eV": 20.91, "percent_over_r²SCAN": -9.3}, "RPBE": {"eV": 21.52, "percent_over_r²SCAN": -6.6}, "HSE06": {"eV": 23.38, "percent_over_r²SCAN": 1.4}, "with_other_settings": {"r²SCAN on four k-points": {"eV": 22.82, "percent_over_r²SCAN": -1.0}}, "the_methods_agree_on_its_sign": true}, "energy_stored_in_the_relaxed_damage": {"r²SCAN": {"eV": 11.53}, "PBEsol": {"eV": 10.52, "percent_over_r²SCAN": -8.7}, "RPBE": {"eV": 10.82, "percent_over_r²SCAN": -6.2}, "HSE06": {"eV": 11.54, "percent_over_r²SCAN": 0.0}, "with_other_settings": {"r²SCAN on four k-points": {"eV": 11.61, "percent_over_r²SCAN": 0.6}}, "the_methods_agree_on_its_sign": true}, "spin": "In r²SCAN, from parallel moments on the atoms around the damage, spin lowers its energy by 0.17 eV (2%), with a net moment of 0.0 μB."}, "projectiles_from_r²SCAN's_threshold_for_any_damage": {"about": "The least energy with which each could hand a free atom of this element 26.0 eV, in one head-on collision. These aren't a real ion's thresholds: it loses energy on its way in and pushes on several atoms at once, but in a compound can hand on more by way of another element's atom.", "ions_eV": {"H": 91.0, "He": 34.7, "B": 26.1, "F": 27.4, "Ar": 36.6, "As": 54.6, "Xe": 84.6}, "electron_keV": 127.0}, "further_tests": ["In one r²SCAN trajectory at about 260 K, the relaxed damage from the kick of 27.1 eV was still there after 0.5 ps."], "structures": {"about": "Lengths are in Å, positions are Cartesian, and atoms are counted from 0.", "primitive_cell": {"symbols": ["Si", "C"], "cell": [[0.0, 2.178, 2.178], [2.178, 0.0, 2.178], [2.178, 2.178, 0.0]], "positions": [[4.3559, 4.3559, 4.3559], [1.089, 1.089, 1.089]]}, "struck_atom_of_the_primitive_cell": 1, "supercell_in_primitive_vectors": [[5, -2, -3], [3, 3, -2], [4, -2, 2]], "struck_atom_of_the_supercell": {"number": 1, "starts_at": [1.089, 1.089, 1.089]}, "supercell_after_the_kick_of_27.1_eV": {"symbols": ["Si", "C", "Si", "C", "Si", "C", "Si", "C", "Si", "C", "Si", "C", "Si", "C", "Si", "C", "Si", "C", "Si", "C", "Si", "C", "Si", "C", "Si", "C", "Si", "C", "Si", "C", "Si", "C", "Si", "C", "Si", "C", "Si", "C", "Si", "C", "Si", "C", "Si", "C", "Si", "C", "Si", "C", "Si", "C", "Si", "C", "Si", "C", "Si", "C", "Si", "C", "Si", "C", "Si", "C", "Si", "C", "Si", "C", "Si", "C", "Si", "C", "Si", "C", "Si", "C", "Si", "C", "Si", "C", "Si", "C", "Si", "C", "Si", "C", "Si", "C", "Si", "C", "Si", "C", "Si", "C", "Si", "C", "Si", "C", "Si", "C", "Si", "C", "Si", "C", "Si", "C", "Si", "C", "Si", "C", "Si", "C", "Si", "C", "Si", "C", "Si", "C", "Si", "C", "Si", "C", "Si", "C", "Si", "C", "Si", "C", "Si", "C", "Si", "C", "Si", "C", "Si", "C", "Si", "C", "Si", "C", "Si", "C", "Si", "C", "Si", "C", "Si", "C", "Si", "C", "Si", "C", "Si", "C", "Si", "C", "Si", "C", "Si", "C", "Si", "C", "Si", "C", "Si", "C", "Si", "C", "Si", "C", "Si", "C", "Si", "C", "Si", "C", "Si", "C", "Si", "C", "Si", "C", "Si", "C", "Si", "C"], "cell": [[-10.8899, 4.3559, 6.5339], [2.178, 2.178, 13.0678], [0.0, 13.0678, 4.3559]], "positions": [[4.21, 4.36, 4.57], [5.45, 3.26, 3.9], [4.34, 6.56, 6.57], [1.1, 3.27, 3.33], [4.31, 10.95, 6.54], [1.11, 7.61, 3.26], [2.16, 6.56, 8.71], [-1.1, 3.26, 5.46], [4.35, 8.74, 8.71], [1.08, 5.45, 5.47], [4.34, 6.55, 10.85], [1.04, 3.26, 7.67], [0.01, 8.73, 8.71], [-3.26, 5.44, 5.42], [2.18, 10.89, 8.74], [-1.04, 7.63, 5.4], [4.38, 13.11, 8.73], [1.1, 9.82, 5.43], [2.18, 8.71, 10.9], [-1.1, 5.45, 7.61], [4.36, 10.89, 10.9], [1.08, 7.65, 7.61], [4.35, 8.7, 13.07], [1.05, 5.47, 9.76], [-2.16, 8.7, 10.91], [-5.47, 5.43, 7.57], [0.0, 10.88, 10.91], [-3.15, 7.62, 7.5], [2.17, 13.06, 10.91], [-1.07, 9.83, 7.6], [4.35, 15.24, 10.94], [1.07, 11.97, 7.68], [0.01, 8.7, 13.08], [-3.27, 5.5, 9.82], [2.18, 10.88, 13.07], [-1.08, 7.64, 9.8], [4.36, 13.05, 13.06], [1.09, 9.8, 9.82], [2.19, 8.7, 15.25], [-1.07, 5.44, 12.0], [4.37, 10.88, 15.24], [1.09, 7.62, 11.99], [4.35, 8.69, 17.43], [1.19, 5.35, 14.17], [-4.38, 10.85, 10.89], [-7.87, 7.52, 7.48], [-2.2, 13.05, 10.91], [-5.46, 9.8, 7.55], [-0.02, 15.24, 10.91], [-3.26, 11.97, 7.61], [2.11, 17.43, 10.97], [-1.11, 14.13, 7.68], [-4.34, 8.72, 13.11], [-7.6, 5.51, 9.85], [-2.18, 10.89, 13.08], [-5.5, 7.63, 9.09], [-0.01, 13.06, 13.07], [-3.28, 9.75, 9.78], [2.16, 15.24, 13.07], [-1.11, 11.96, 9.83], [4.35, 17.43, 13.07], [1.07, 14.15, 9.83], [-2.15, 8.7, 15.26], [-5.42, 5.43, 12.05], [0.01, 10.9, 15.25], [-3.15, 7.64, 12.11], [2.18, 13.06, 15.22], [-1.09, 9.8, 12.0], [4.37, 15.23, 15.18], [1.08, 11.97, 11.99], [0.02, 8.71, 17.41], [-3.24, 5.43, 14.18], [2.21, 10.9, 17.4], [-1.01, 7.59, 14.21], [4.34, 13.1, 17.41], [1.1, 9.8, 14.16], [2.17, 8.73, 19.6], [-1.07, 5.42, 16.35], [4.35, 10.91, 19.59], [1.12, 7.61, 16.35], [-4.38, 13.08, 13.07], [-7.62, 9.73, 9.81], [-2.2, 15.26, 13.07], [-5.45, 11.96, 9.8], [-0.04, 17.43, 13.07], [-3.29, 14.15, 9.82], [-4.35, 10.9, 15.25], [-7.73, 7.61, 12.13], [-2.18, 13.08, 15.24], [-5.46, 9.81, 12.04], [-0.02, 15.25, 15.22], [-3.29, 11.96, 11.98], [2.13, 17.45, 15.17], [-1.11, 14.15, 11.99], [-2.16, 10.91, 17.42], [-5.44, 7.62, 14.17], [0.06, 13.12, 17.4], [-3.25, 9.8, 14.18], [2.3, 15.38, 17.26], [-1.09, 11.98, 14.16], [4.16, 17.3, 17.21], [1.08, 14.15, 14.15], [0.08, 10.91, 19.53], [-3.25, 7.62, 16.32], [2.21, 13.1, 19.59], [-1.07, 9.81, 16.34], [4.24, 15.37, 19.74], [1.11, 11.99, 16.32], [-4.39, 17.47, 13.08], [-7.62, 14.16, 9.8], [-2.16, 19.62, 13.05], [-5.46, 16.33, 9.79], [-4.37, 15.26, 15.24], [-7.63, 11.98, 11.98], [-2.18, 17.44, 15.25], [-5.48, 14.18, 11.98], [0.0, 19.61, 15.24], [-3.29, 16.36, 11.99], [-4.36, 13.07, 17.42], [-7.64, 9.82, 14.18], [-2.17, 15.25, 17.41], [-5.45, 12.0, 14.17], [0.03, 17.4, 17.42], [-3.28, 14.16, 14.16], [2.19, 19.58, 17.41], [-1.12, 16.34, 14.15], [-4.42, 10.85, 19.56], [-7.63, 7.62, 16.31], [-2.17, 13.08, 19.56], [-5.44, 9.81, 16.32], [0.03, 15.25, 19.6], [-3.26, 11.99, 16.34], [2.29, 17.3, 19.74], [-1.08, 14.17, 16.32], [4.32, 19.56, 19.59], [1.06, 16.35, 16.26], [-2.04, 10.91, 21.55], [-5.44, 7.61, 18.43], [0.0, 13.06, 21.78], [-3.27, 9.81, 18.5], [2.15, 15.22, 21.83], [-1.04, 12.02, 18.49], [4.35, 17.44, 21.85], [1.19, 14.26, 18.48], [-4.21, 19.59, 15.46], [-7.71, 16.43, 11.99], [-4.34, 17.4, 17.47], [-7.63, 14.18, 14.15], [-2.1, 19.59, 17.49], [-5.46, 16.36, 14.16], [-4.35, 15.22, 19.61], [-7.63, 12.01, 16.32], [-2.16, 17.4, 19.61], [-5.45, 14.17, 16.33], [0.07, 19.55, 19.63], [-3.27, 16.34, 16.34], [-4.35, 13.02, 21.79], [-7.69, 9.83, 18.4], [-2.18, 15.23, 21.78], [-5.47, 11.98, 18.49], [-0.01, 17.41, 21.81], [-3.26, 14.17, 18.49], [2.18, 19.6, 21.82], [-1.07, 16.33, 18.51], [-4.34, 19.59, 19.6], [-7.61, 16.35, 16.34], [-4.35, 17.41, 21.77], [-7.62, 14.15, 18.51], [-2.17, 19.59, 21.77], [-5.44, 16.31, 18.53], [-4.36, 15.25, 23.96], [-7.63, 11.97, 20.69], [-2.2, 17.43, 23.97], [-5.44, 14.13, 20.7], [-0.01, 19.61, 23.96], [-3.26, 16.32, 20.69], [-4.35, 21.78, 21.75], [-7.63, 18.5, 18.53], [-4.39, 19.6, 23.92], [-7.61, 16.32, 20.68], [-2.17, 21.78, 23.93], [-5.43, 18.49, 20.66], [-4.56, 21.74, 25.91], [-7.6, 18.5, 22.8]]}}, "run_times": ["r²SCAN relaxation of the crystal's own cell in VASP (2 atoms): 40 s on 16 vCPUs (AMD EPYC).", "r²SCAN relaxation in VASP (184 atoms): 498 s on 32 vCPUs (AMD EPYC).", "a leg of a r²SCAN trajectory in VASP, 15 runs (184 atoms): 1,003 to 3,692 s each on 32 vCPUs (AMD EPYC, Intel Xeon).", "r²SCAN relaxation after a trajectory, in VASP, 2 runs (184 atoms): 575 to 617 s each on 32 vCPUs (AMD EPYC, Intel Xeon).", "single points in VASP (r²SCAN, PBEsol, RPBE), 3 runs (184 atoms): 218 to 341 s each on 32 vCPUs (AMD EPYC, Intel Xeon).", "single point in VASP (r²SCAN), 4 runs (184 atoms): 321 to 722 s each on 32 vCPUs (AMD EPYC, Intel Xeon).", "single points in VASP (r²SCAN, HSE06), 3 runs (184 atoms): 922 to 1,442 s each on 32 vCPUs (AMD EPYC).", "r²SCAN single point in VASP, with Bader's charges by critic2 (184 atoms): 180 s on 32 vCPUs (AMD EPYC)."]}